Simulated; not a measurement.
{"formula": "InSe3", "space_group": "P1", "property": "point defect", "of": {"defect": "Br on Se's site", "site": ["Se", "1a", 0.5559, 0.9015, 0.8641]}, "method": {"name": "r²SCAN+rVV10 supercell at one k-point, searched from several starting structures in PBEsol, corrected for its size, and set against HSE06's band edges", "program": "VASP 6.6.1, with our DFT code for the band edges and the permittivity, and pydefect 0.10.1 for the correction"}, "notes": ["Only the nearest neighbours are listed, so longer bonds may be left out."], "caution": "Some of these results are doubtful; see the notes after them.", "structure": {"cell": {"a": 4.102, "b": 7.622, "c": 8.078, "alpha": 67.22, "beta": 84, "gamma": 81}, "sites": [["In", "1a", 0, 0, 0], ["In", "1a", 0.4339, 0.4613, 0.7293], ["Se", "1a", 0.2597, 0.8247, 0.5396], ["Se", "1a", 0.4144, 0.5359, 0.2465], ["Se", "1a", 0.4706, 0.2672, 0.5252], ["Se", "1a", 0.5559, 0.9015, 0.8641], ["Se", "1a", 0.9059, 0.3609, 0.9621], ["Se", "1a", 0.9793, 0.7258, 0.347]], "relaxed_in": "r²SCAN+rVV10", "starting_structure": "a calculated one from the Alexandria database"}, "values": {"host_band_gap_eV": 1.4, "stable_charges": [1, -1], "transition_levels": [{"charges": "+1/-1", "above_valence_band_eV": 0.94, "below_conduction_band_eV": 0.46}], "formation_energy_with_fermi_level_at_valence_band_top_eV": {"+1": 0.49, "0": 1.59, "-1": 2.37}, "formation_energy_with_fermi_level_in_mid_gap_eV": 1.19, "growth_for_these_energies": {"favours_the_defect": "most", "chemical_potentials_from_elements_at_0_K_eV": {"Br": -1.08, "Se": 0.0}, "in_equilibrium_with": ["the phases into which the crystal would decompose, in its place", "Br₂ gas at 1000 K and 1 bar", "elemental Se"]}, "capture_of_a_carrier": {"charge_before": -1, "captures": "hole", "zero_phonon_line_eV": 0.78, "relaxation_energy_eV": 0.41, "mean_phonon_energy_meV": 10, "huang_rhys_factor": 38.9, "classical_barrier_to_nonradiative_capture_eV": 0.09, "emission_peak_if_radiative_eV": 0.38, "emission_width_at_300_K_eV": 0.34}}, "ground_state": {"method": "r²SCAN+rVV10", "program": "our DFT code", "energy_above_hull_meV_per_atom": 85, "magnetic_order": "none"}, "notes_on_the_results": {"notes": ["Charges from +1 to −1 were calculated, in a supercell of 48 atoms whose images lie 10.9 Å apart. There, at one mean-value k-point, away from Γ, VASP relaxed 14 defect structures with PBEsol, and then, with r²SCAN+rVV10, the best at each charge that the defect held. A relaxation stops, often at its first step in the second functional, once it is predicted to gain under 4 meV more in the first or 8 meV in the second, and that gain is counted. One that runs out of steps may have up to 50 meV left. The size correction (after Kumagai and Oba) uses a static permittivity of 8.7 to 19.7 by axis. Of three sites it is on the one that is lowest at a charge of +1, by 0.35 and 0.96 eV in PBEsol. Its other charges were started only there, and on another site its levels may differ. Of the six sites that Se has, only three were calculated.", "Aligned by the mean electrostatic potential, HSE06's valence-band top lies 0.29 eV below r²SCAN+rVV10's, and its conduction-band bottom 0.21 eV above r²SCAN+rVV10's, whose gap is 0.90 eV with the supercell's settings. Unless it is said below, a deep level stays put while those edges move, so its depth changes by that edge's shift.", "The level (+1/−1) takes more than one electron at once (negative U), and there the charge 0 lies 0.16 eV higher.", "At a charge of +1, it has 2 In at 2.70 Å and 1 Se at 3.21 Å, where Se had 2 In at 2.56 Å and 1 Se at 3.06 Å. At a charge of −1, it has 1 In at 2.60 Å and 1 Se at 3.23 Å, where Se had 2 In at 2.56 Å and 1 Se at 3.06 Å (of which 1 In is now 3.22 Å away), and lies 0.7 Å off the site, and one In atom has moved 1.3 Å away from the defect's site.", "These energies put the crystal 85 meV per atom above its competing phases of other formulas, so it is taken as level with them, which narrows the chemical potentials' range or fixes them.", "At a charge of −1 the defect can capture a hole from the valence-band top, which frees 0.78 eV. The atoms then move, by 10.1 amu^½ Å in mass-weighted distance, and give 0.41 eV to phonons, so the emission peaks at 0.38 eV. Of that relaxation, 0.05 eV is the correction for the cell's size, mostly for the ions' polarisation beyond it. The motion and its forces are only those within the cell. By the forces that set off that motion, the phonons' mean energy is 10 meV, and so the Huang–Rhys factor is 39. That makes the band 0.15 eV wide at half its height in the cold, and 0.34 eV at 300 K. The two states' parabolas cross 0.09 eV up, which is the classical barrier to capture without light. Any error in HSE06's gap passes into these energies. This capture is at the level (0/−1), 0.78 eV above the valence-band top and 0.62 eV below the conduction-band bottom. That isn't among the levels above, since the state at a charge of 0 misses being stable by 0.16 eV where it comes nearest. In that state, with one unpaired electron and 65% of the atoms' spin on one In and three Se, it has 2 In at 2.65 to 2.84 Å and 1 Se at 3.20 Å, where Se had 2 In at 2.56 Å and 1 Se at 3.06 Å, and lies 0.3 Å off the site. Stiff modes rule the phonons' mean energy, so the Huang–Rhys factor is a lower bound. In our tests in GaN, this method's emission peaks were 0.15 to 0.9 eV too low.", "Br₂ is taken as no richer than at 1000 K and 1 bar, and all else is at 0 K. No growth is in equilibrium with so unstable a crystal. Its own atoms' chemical potentials are on average 0.08 eV higher than those that are used, and one element's may be many times that, which would shift the formation energies, but not the levels.", "The remaining notes are on the crystal's structure and ground state.", "Another structure of this formula, one from Alexandria in space group P1 too but with its atoms arranged differently, lies 22 meV per atom below the crystal.", "At its size, the gap in r²SCAN+rVV10 is typically 20 to 40% too narrow, by our tests, and can be under half the real one."], "on_the_method": {"known_error": "Twenty donors' levels were 0.15 eV from measured ones on average, but the seven deeper than 0.1 eV were 0.4 off and the worst 1.4; formation energies were 0.5 eV off for Schottky and Frenkel pairs, nearly all in halides, and a like calculation of neutral oxygen vacancies was 0.8 eV off."}}, "run_times": {"this_property": ["Our DFT code, r²SCAN single point (8 atoms, 48 k-points): 16 s on 4 vCPUs (AMD EPYC).", "Our DFT code, r²SCAN single point (8 atoms, 180 k-points): 14 s on 16 vCPUs (AMD EPYC).", "Our DFT code, r²SCAN single point with band energies (8 atoms, 96 k-points, bands at 298 k-points): 22 s on 16 vCPUs (AMD EPYC).", "Our DFT code, r²SCAN single point with band energies (8 atoms, 96 k-points, bands at 22 k-points): 32 s on 4 vCPUs (AMD EPYC).", "Our DFT code, HSE06 single point with band energies (8 atoms, 72 k-points, bands at 5 k-points): 6.3 min on 16 vCPUs (Intel Xeon).", "Our DFT code, r²SCAN single point with band energies (8 atoms, 96 k-points, bands at 4 k-points): 28 s on 4 vCPUs (Intel Xeon).", "Our DFT code, r²SCAN DFPT Γ-point phonons, permittivity and Born charges with their ground state (8 atoms, 96 k-points, further k-points of its own for the field's response): 4.1 min on 16 vCPUs (Intel Xeon).", "pydefect, finite-size charge corrections, 17 runs: 2 to 3 s each on 4 vCPUs, summing to 36 s.", "Its runs, timed or not, include those on the perfect crystal, and any on an element, but not those behind its hull of competing phases."]}}